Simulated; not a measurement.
{"formula": "Mn3RuPt12", "space_group": "P4/mmm", "property": "plasma frequency and Fermi velocity", "method": {"name": "r²SCAN", "program": "The DFT code and BoltzTraP2 26.3.1", "known_error": "In our tests on 28 metals, its plasma frequencies missed the measured ones by 13% in the median and were mostly too high, most of all in the magnets Fe and FeSn, at 1.7 and 2.6 times the measured."}, "notes": ["The sums over the Fermi surface are at 300 K, without spin–orbit coupling. The plasma frequency is Drude's, unscreened. All electrons are taken to have one mean free path λ, which isn't calculated. Correlations that make electrons heavier are left out.", "These are the figures of the magnetic order that is given, and can change much with that order.", "The remaining notes are on the crystal's structure and ground state.", "The magnetic orders were compared without spin–orbit coupling, which is strong on Ru, and can change which is lowest.", "r²SCAN can give a metal moments that are too large, or that the real one lacks, and can choose the wrong order."], "caution": "Some of these results are doubtful; see the notes after them.", "values": {"plasma_frequency_eV": 5.2, "rms_fermi_velocity_1e5_m_per_s": 4.67, "resistivity_times_mean_free_path_1e-16_ohm_m2": 9.88, "lowest_plasma_frequency_eV": 4.59, "highest_plasma_frequency_eV": 5.48, "resistivity_times_mean_free_path_along_best_axis_1e-16_ohm_m2": 8.83, "resistivity_times_mean_free_path_along_worst_axis_1e-16_ohm_m2": 13.0, "spin_polarisation_of_current_percent": 31}, "structure": {"cell": {"a": 3.913, "c": 15.709}, "sites": [["Mn", "1a", 0, 0, 0], ["Mn", "2g", 0, 0, 0.2471], ["Ru", "1b", 0, 0, 0.5], ["Pt", "1c", 0.5, 0.5, 0], ["Pt", "1d", 0.5, 0.5, 0.5], ["Pt", "2h", 0.5, 0.5, 0.2494], ["Pt", "4i", 0, 0.5, 0.1244], ["Pt", "4i", 0, 0.5, 0.3745]], "relaxed_in": "r²SCAN", "starting_structure": "a calculated one from the Alexandria database"}, "ground_state": {"method": "r²SCAN", "program": "dft", "energy_above_hull_meV_per_atom": 19, "magnetic_order": "ferromagnetic"}, "notes_on_the_results": {"notes": ["The plasma frequency is 5.48 eV in the ab plane and 4.59 along c, with a root mean square of 5.20.", "The resistivity times λ is 8.83 × 10⁻¹⁶ Ω m² in the ab plane and 13.0 along c, with a harmonic mean of 9.88.", "The mean plasma frequency is 4.21 eV for the majority spin and 3.05 eV for the minority spin, which add in squares. In these sums the two spins have 0.39 and 0.33 states per eV and atom, with root-mean-square velocities of 5.15 and 4.03 × 10⁵ m/s. With one relaxation time, the current's spin polarisation is 31%, in favour of the majority spin.", "A check of the slopes at some points suggests that the interpolation makes the plasma frequency about 4% too low."]}, "run_times": {"this_property": ["r²SCAN single point with band energies, 79 runs (16 atoms, 864 k-points, spin-polarised): from 39 s (bands at 251 k-points) to 3.4 min (bands at 250 k-points) on 16 vCPUs, summing to 2.7 h.", "BoltzTraP2, band interpolation and Boltzmann transport, 5 runs (16 atoms, 29 bands): from 9 s (44 irreducible k-points) to 40 s (1,377 irreducible k-points) on 4 vCPUs (AMD EPYC), summing to 86 s.", "BoltzTraP2, band interpolation and Boltzmann transport, 2 runs (16 atoms, 29 bands): 77 s (3,750 irreducible k-points) and 8.7 min (10,008 irreducible k-points) on 32 vCPUs.", "Together these used 48 vCPU-hours."]}}